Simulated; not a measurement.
{"formula": "Ni3Pt", "space_group": "Pmmm", "property": "band gap", "method": {"name": "HSE06, without phonons or spin–orbit coupling", "program": "dft", "known_error": "In our tests HSE06 closed several narrow gaps, of up to 0.3 eV, and an optical one of 0.75 eV. A zero can also be false where the real crystal has a lower symmetry."}, "notes": ["The remaining notes are on the crystal's structure and ground state.", "r²SCAN can give a metal moments that are too large, or that the real one lacks, and can choose the wrong order."], "structure": {"cell": {"a": 2.622, "b": 3.531, "c": 5.146}, "sites": [["Ni", "1a", 0, 0, 0], ["Ni", "2t", 0.5, 0.5, 0.2346], ["Pt", "1c", 0, 0, 0.5]], "relaxed_in": "r²SCAN", "starting_structure": "a calculated one from the Alexandria database"}, "values": {"band_gap_eV": 0.0}, "ground_state": {"method": "r²SCAN", "program": "dft", "energy_above_hull_meV_per_atom": 34, "band_gap_eV": 0.0, "band_gap_with_spin_orbit_eV": 0.0, "magnetic_order": "ferromagnetic"}, "notes_on_the_results": {"notes": ["Neither spin has a gap at the Fermi level in HSE06.", "The remaining notes are on the crystal's structure and ground state.", "The crystal lies 34 meV per atom above another structure of this formula, one from the Materials Project in space group Pm-3m."]}, "run_times": {"this_property": ["HSE06 single point with band energies (4 atoms, 360 k-points, bands at 10 k-points, spin-polarised): 8.7 min on 16 vCPUs (AMD EPYC).", "HSE06 single point, with its SCF unconverged, 2 runs (4 atoms, 360 k-points, spin-polarised): 37 to 59 s each on 16 vCPUs (AMD EPYC).", "Together these used 2.8 vCPU-hours."]}}